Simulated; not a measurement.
{"formula": "LaRh3Si2", "space_group": "P6/mmm", "property": "plasma frequency and Fermi velocity", "method": {"name": "r²SCAN", "program": "The DFT code and BoltzTraP2 26.3.1", "known_error": "In our tests on 28 metals, its plasma frequencies missed the measured ones by 13% in the median and were mostly too high, most of all in the magnets Fe and FeSn, at 1.7 and 2.6 times the measured."}, "notes": ["BoltzTraP2 interpolated the bands from 1064 irreducible k-points. The sums over the Fermi surface are at 300 K, without spin–orbit coupling. The plasma frequency is Drude's, unscreened. All electrons are taken to have one mean free path λ, which isn't calculated. Correlations that make electrons heavier are left out.", "The remaining notes are on the crystal's structure and ground state.", "A real form can lie above another if it is made at high pressure or temperature. DFT can also misrank two forms, as r²SCAN puts rutile above anatase, and hcp Co above bcc."], "caution": "The crystal's structure or ground state is in some doubt; see the notes after the results.", "structure": {"cell": {"a": 5.625, "c": 3.635}, "sites": [["La", "1a", 0, 0, 0], ["Rh", "3g", 0.5, 0, 0.5], ["Si", "2c", "1/3", "2/3", 0]], "relaxed_in": "r²SCAN", "starting_structure": "a calculated one from the Materials Project"}, "values": {"plasma_frequency_eV": 4.75, "rms_fermi_velocity_1e5_m_per_s": 7.92, "resistivity_times_mean_free_path_1e-16_ohm_m2": 18.1, "lowest_plasma_frequency_eV": 2.8, "highest_plasma_frequency_eV": 7.2, "resistivity_times_mean_free_path_along_best_axis_1e-16_ohm_m2": 8.49, "resistivity_times_mean_free_path_along_worst_axis_1e-16_ohm_m2": 41.7}, "ground_state": {"method": "r²SCAN", "program": "dft", "energy_above_hull_meV_per_atom": 44, "magnetic_order": "none"}, "notes_on_the_results": {"notes": ["The plasma frequency is 2.80 eV in the ab plane and 7.20 along c, with a root mean square of 4.75. On their own k-mesh, these sums have 0.23 states per eV and atom at the Fermi level.", "The resistivity times λ is 41.7 × 10⁻¹⁶ Ω m² in the ab plane and 8.49 along c, with a harmonic mean of 18.1.", "The remaining notes are on the crystal's structure and ground state.", "The crystal lies 44 meV per atom above another structure of this formula, one from the Materials Project in space group Imma."]}, "run_times": {"this_property": ["r²SCAN single point with band energies, 5 runs (6 atoms, 539 k-points): from 8 s (bands at 70 k-points) to 15 s (bands at 320 k-points) on 4 vCPUs (AMD EPYC), summing to 56 s.", "r²SCAN single point with band energies, 2 runs (6 atoms, 539 k-points): 7 s (bands at 390 k-points) and 10 s (bands at 1,064 k-points) on 16 vCPUs (AMD EPYC).", "BoltzTraP2, band interpolation and Boltzmann transport, 4 runs (6 atoms, 6 bands): from 7 s (70 irreducible k-points) to 14 s (1,064 irreducible k-points) on 4 vCPUs (AMD EPYC), summing to 38 s.", "Together these used 11 vCPU-minutes."]}}